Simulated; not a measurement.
{"film": "amorphous LaAlO₃", "gas": "Ar", "method": "Plane-wave PAW DFT in VASP 6.6.1, at Γ, in fixed periodic cells with one neutral molecule or atom of the gas. The learned potential PET-MAD-S 1.6, with D3, proposed the sites and paths, and chose the optimiser's steps. Any structure here was then relaxed on r²SCAN+rVV10's own forces, with a cutoff of 400 eV and VASP's standard PAW datasets for most non-metals. Those settings also gave the vibrations, and leave multiple bonds such as N₂'s about 1% too long. Energies are single points at those structures, with more accurate datasets and a cutoff of 600 eV, in r²SCAN+rVV10, rev-vdW-DF2, PBE0-D3(BJ) and r²SCAN. The last lacks long-range dispersion, and any of them may prefer another site or path than the first's. Spin is assumed to be absent. Energies have no zero-point or thermal term, unless they say so.", "cells": "The film is modelled by 6 periodic cells, with no surface, which were chosen from 8 for a low energy and a wide gap. First the learned potential PET-MAD-S 1.6 quenched them from the melt at a median of about 60 K/ps, with springs to keep hot anions from pairing. r²SCAN, in an earlier build of our DFT code, then aged each by keeping whichever of over 100 local disturbances lowered it, and r²SCAN+rVV10 relaxed it to zero stress. This case tried 5 of them, with their atoms relaxed again in VASP.", "check_against_measurements": "This case has no verdict of its own. r²SCAN+rVV10's medians, with zero-point energy, were compared with measurements by marks that were set beforehand. Plain, melt-quenched amorphous SiO₂ passes, against silica glass. For He, Ne, H₂, O₂, Ar and N₂ the barriers to diffusion are off by 0.11 eV (14%) on average, and the permeabilities, at 200 to 1,000 °C, by a factor of 5. With Kr too, the permeabilities' activation energies are off by 0.16 eV (19%). Ar's barriers are too high, and O₂'s and N₂'s too low. SiO₂ of ordinary density that was built by bond switching is too open: its permeabilities are about 30 times too high, and their activation energies just miss their mark of 25%. A looser set of four barriers to diffusion, whose real films may differ from these cells, is off by 44%, and misses its mark of 35%. He's in amorphous ZrSiO₄ is within 1%, and water's is too low by under 10% in SiO₂ and by about a quarter in porous SiCOH, but H₂'s in hydrogenated carbon is six times too high. Against membranes that probably have pores or defects, with no mark, the activation energies of He and H₂ in SiC:H are six to eight times too high, and in the most methylated SiCOH, He's is about 20% too high and CO₂'s a third of the measured one. So a deposited film may pass a gas far more easily than these cells do.", "known_errors": "These are of the barrier to permeation in r²SCAN+rVV10, with percentages of the values' mean size. A case's cells scatter by 0.42 eV (37%) on average, as a standard deviation, so a median of five is itself rough. In cells of 22 films, nearly all of light elements, eight k-points or single points in a second code (our DFT code) each moved it by under 0.01 eV (under 1%) on average. Relaxing at the final settings moved it by 0.02 eV (1%), mostly through one cell that fell by a fifth. In the learned potential, eight copies of the cell with one molecule lowered it by 0.04 eV (3%) on average, and by up to 0.12 eV, in the 20 that converged. A harder search from another seed gave the same value, to 0.03 eV, in 24 of 28 cells, a lower one in two, a higher one in one, and no path in one. ", "film_alone": {"atoms_in_a_cell": {"Al": 21, "La": 21, "O": 63}, "density_g_per_cm3": 4.96, "median_gap_at_Γ_eV": {"r²SCAN+rVV10": 4.14, "rev-vdW-DF2": 3.63, "PBE0-D3(BJ)": 6.0, "r²SCAN": 4.22}}, "definitions": "A cell's path is the lowest that was found on which the gas can go on without end, in any one direction, through the periodic film. A window is a narrow place between two voids, and a top is a maximum of the energy along a path. The barrier to permeation is the highest top's energy minus the free gas's, and is negative where the whole path lies below that. The barrier to diffusion is that top's energy minus the cell's lowest site's, for a gas that has come to equilibrium among the sites. The gas has to stay whole, with no new covalent bond, though it may bind to a metal's ion, and H₂O, NH₃, HF and H₂ to any cation. Nothing here includes pinholes, cracks, grain boundaries, pores wider than a cell or transport after a reaction, any of which can carry far more in a real film. The potential searched the windows, dropping any hop in which the gas reacts, and it alone shows that a path joins up. DFT converged those of its tops that could be the highest, and their rivals, and then relaxed to both sides of the highest. A ring is a loop of the film's bonds at that top. The gas is followed in straight lines from the top to the minima on both sides, and may cross the smallest ring well before or after the top, which counts only if that ring is still whole. A larger ring is also named if one was found around the gas at the top. A top's lowest vibration is taken for the one along the path, and is left out. The gas's vibrations are harmonic, with the film held. One whose force constant is negative or under 0.05 eV/Å² is listed as soft, and is raised to that wherever it's used. The film's strain energy is that of its atoms as they stand, with the gas taken away, minus the relaxed film's. Two of the film's atoms count as bonded up to 0.33 Å beyond their covalent radii's sum, but not a metal to a metal, Si or Ge, nor two cations that only share an edge. A bond is listed as broken or made only if their distance also changes by more than 0.5 Å.", "cells_with_a_value": 5, "doubts": ["Some of these results are doubtful; see the notes after them."], "median_barrier_to_permeation_eV": {"r²SCAN+rVV10": 3.28, "rev-vdW-DF2": 3.21, "PBE0-D3(BJ)": 3.37, "r²SCAN": 3.61}, "methods_with_dispersion_agree_on_that": {"on_the_sign": true, "spread_eV": 0.16, "as_a_percent_of_r²SCAN+rVV10's": 5}, "median_barrier_to_diffusion_eV": {"r²SCAN+rVV10": 2.58, "rev-vdW-DF2": 2.54, "PBE0-D3(BJ)": 2.44, "r²SCAN": 2.55}, "r²SCAN+rVV10's_medians_with_the_gas's_zero-point_energy_eV": {"permeation": 3.32, "diffusion": 2.58}, "rough_permeability": {"about": "By transition-state theory at each cell's highest top alone: (kT/h) × (q_top/q_gas) × exp(−E/kT) × L²/(3V) ÷ RT. E is the barrier to permeation with no zero-point energy, L the path's repeat and V the cell's volume. q_top is the partition function of the gas's vibrations there, less the lowest, and q_gas the free ideal gas's in a unit volume, both from the bottoms of their wells. Every method takes r²SCAN+rVV10's vibrations. For a dilute gas, the flux through a film is this times the difference in pressure, divided by the thickness. It leaves out other paths and tops, tunnelling, the film's own motion and any change in the film on heating. It's therefore uncertain by a power of ten at best, and by many where the barrier is high, the film is cold or the cells differ.", "median_log10_of_mol_per_m_s_Pa": {"25 °C": {"r²SCAN+rVV10": -70.4, "rev-vdW-DF2": -69.1, "PBE0-D3(BJ)": -71.9, "r²SCAN": -75.9}, "200 °C": {"r²SCAN+rVV10": -49.7, "rev-vdW-DF2": -48.9, "PBE0-D3(BJ)": -50.7, "r²SCAN": -53.2}, "400 °C": {"r²SCAN+rVV10": -39.2, "rev-vdW-DF2": -38.7, "PBE0-D3(BJ)": -39.9, "r²SCAN": -41.7}}, "r²SCAN+rVV10's_in_each_cell": {"25 °C": [-77.0, -64.0, -70.4, -58.8, -75.3], "200 °C": [-53.8, -45.6, -49.7, -42.3, -52.7], "400 °C": [-42.1, -36.3, -39.2, -34.0, -41.3]}}, "by_cell": {"cell 1": {"search": "The potential tried 74 windows and relaxed 143 hops among 59 sites, in 62,227 force calls. The path repeats after 11.4 Å. DFT was run at 8 of its 18 tops, and at 2 of rival paths.", "highest_top": {"energy_above_the_free_gas_eV": {"r²SCAN+rVV10": 3.69, "rev-vdW-DF2": 3.77, "PBE0-D3(BJ)": 3.53, "r²SCAN": 3.95}, "r²SCAN+rVV10": {"it_is": "a converged saddle", "zero-point_energy_above_the_free_gas's_eV": 0.03, "gas's_wavenumbers_per_cm": [190, 300], "nearest_contacts_Å": "Ar···O 2.52, Ar···Al 2.62, Ar···O 2.70, Ar···La 2.75, Ar···O 2.78, Ar···O 2.86", "gas's_Bader_charge": -0.05, "from_its_centre_to_the_untouched_film's_nearest_atom_Å": 1.14, "film's_largest_move_Å": "O 1.62", "film's_strain_energy_eV": 2.35, "part_of_that_which_stays_once_the_film_is_relaxed_without_the_gas_eV": 0.04, "film's_bonds_changed": {"broken": {"Al–O": 1, "La–O": 4}, "made": {"Al–O": 1, "La–O": 4}}, "film's_atoms_within_4_Å_of_that_centre": "O -0.90 2.19 -0.84; Al -2.33 1.10 -0.47; O 0.49 -2.65 -0.16; La 2.41 -1.21 0.56; O -2.73 -0.53 0.07; O 1.05 2.00 1.76; O 0.24 -1.50 2.50; La -1.46 -2.42 1.25; O -0.02 -1.48 -2.74; La 1.58 2.64 -0.59; O 2.67 -1.02 -1.76; O 3.20 1.08 0.14; Al -0.15 -2.93 -1.76; La -1.14 0.66 -3.39; Al 1.64 -0.94 -3.16; O -2.81 2.31 0.69; O -2.99 1.04 -2.08"}}, "barrier_to_diffusion_eV": {"r²SCAN+rVV10": 2.58, "rev-vdW-DF2": 2.54, "PBE0-D3(BJ)": 2.44, "r²SCAN": 2.55}, "the_step_across_that_top_in_r²SCAN+rVV10": {"gas's_move_Å": 5.3, "film's_largest_move_Å": 1.1, "smallest_ring_found_that_the_gas_passes_through": "AlLa₃O₄", "top_above_the_minima_on_its_two_sides,_at_the_relaxations'_settings_eV": [1.66, 0.67]}}, "cell 2": {"search": "The potential tried 71 windows and relaxed 82 hops among 58 sites, in 40,479 force calls. The path repeats after 11.4 Å. DFT was run at 3 of its 15 tops, and at 2 of rival paths.", "highest_top": {"energy_above_the_free_gas_eV": {"r²SCAN+rVV10": 2.92, "rev-vdW-DF2": 3.05, "PBE0-D3(BJ)": 2.71, "r²SCAN": 3.17}, "r²SCAN+rVV10": {"it_is": "a converged saddle", "zero-point_energy_above_the_free_gas's_eV": 0.03, "gas's_wavenumbers_per_cm": [190, 310], "nearest_contacts_Å": "Ar···O 2.56, Ar···Al 2.59, Ar···O 2.61, Ar···O 2.61, Ar···La 2.72, Ar···O 2.97", "gas's_Bader_charge": -0.04, "from_its_centre_to_the_untouched_film's_nearest_atom_Å": 1.95, "film's_largest_move_Å": "O 1.74", "film's_strain_energy_eV": 1.59, "part_of_that_which_stays_once_the_film_is_relaxed_without_the_gas_eV": 0.46, "film's_bonds_changed": {"broken": {"La–O": 1}}, "film's_atoms_within_4_Å_of_that_centre": "O -1.17 -0.51 -2.22; Al 0.57 -1.70 1.87; O -1.06 -1.03 2.15; O 1.76 -0.29 1.91; La -0.10 2.38 -1.32; O 0.39 -2.89 0.58; O 0.91 2.60 1.30; La 0.52 -2.41 -1.97; Al 1.51 1.39 2.45; O 2.56 -1.70 -1.23; Al -2.37 -2.13 1.78; O -2.22 3.10 -0.30; O -2.88 -2.55 0.12; La -3.42 -0.87 -1.58; O -1.20 2.00 -3.22; O -3.92 0.60 0.22; Al -1.41 0.34 -3.72"}}, "barrier_to_diffusion_eV": {"r²SCAN+rVV10": 2.08, "rev-vdW-DF2": 2.05, "PBE0-D3(BJ)": 1.89, "r²SCAN": 2.05}, "the_step_across_that_top_in_r²SCAN+rVV10": {"gas's_move_Å": 3.1, "film's_largest_move_Å": 0.7, "smallest_ring_found_that_the_gas_passes_through": "Al₃La₂O₅", "top_above_the_minima_on_its_two_sides,_at_the_relaxations'_settings_eV": [0.6, 0.86]}}, "cell 3": {"search": "The potential tried 71 windows and relaxed 83 hops among 56 sites, in 39,141 force calls. The path repeats after 11.4 Å. DFT was run at 3 of its 10 tops, and at 0 of rival paths.", "highest_top": {"energy_above_the_free_gas_eV": {"r²SCAN+rVV10": 3.28, "rev-vdW-DF2": 3.21, "PBE0-D3(BJ)": 3.37, "r²SCAN": 3.61}, "r²SCAN+rVV10": {"it_is": "a converged saddle", "zero-point_energy_above_the_free_gas's_eV": 0.04, "gas's_wavenumbers_per_cm": [280, 300], "nearest_contacts_Å": "Ar···O 2.51, Ar···O 2.57, Ar···O 2.58, Ar···Al 2.58, Ar···O 2.61, Ar···O 2.62", "gas's_Bader_charge": -0.1, "from_its_centre_to_the_untouched_film's_nearest_atom_Å": 1.63, "film's_largest_move_Å": "O 1.12", "film's_strain_energy_eV": 1.08, "film's_bonds_changed": {"made": {"La–O": 2}}, "film's_atoms_within_4_Å_of_that_centre": "O 1.48 2.00 -0.31; O -0.50 -2.50 -0.29; O -2.58 0.07 -0.07; Al 1.30 -2.23 -0.15; O 2.14 -0.96 -1.15; O -0.80 1.66 1.86; Al -2.02 -1.56 -0.68; Al 0.01 2.59 0.60; Al -2.29 0.69 1.64; Al 2.58 0.76 -1.14; O 1.84 -2.04 1.51; O -1.04 3.01 -0.76; O -1.89 -0.71 2.68; O -1.96 -1.35 -2.42; La 0.34 -0.06 3.71; La -2.57 1.36 -2.42; O -0.42 1.49 -3.47"}}, "barrier_to_diffusion_eV": {"r²SCAN+rVV10": 2.77, "rev-vdW-DF2": 2.58, "PBE0-D3(BJ)": 2.85, "r²SCAN": 2.8}, "the_step_across_that_top_in_r²SCAN+rVV10": {"gas's_move_Å": 4.5, "film's_largest_move_Å": 0.9, "smallest_ring_found_that_the_gas_passes_through": "Al₅O₅", "top_above_the_minima_on_its_two_sides,_at_the_relaxations'_settings_eV": [1.14, 2.08]}}, "cell 4": {"search": "The potential tried 72 windows and relaxed 127 hops among 63 sites, in 46,712 force calls. The path repeats after 11.4 Å. DFT was run at 2 of its 8 tops, and at 2 of rival paths.", "highest_top": {"energy_above_the_free_gas_eV": {"r²SCAN+rVV10": 2.62, "rev-vdW-DF2": 2.79, "PBE0-D3(BJ)": 2.49, "r²SCAN": 2.88}, "r²SCAN+rVV10": {"it_is": "a converged saddle", "zero-point_energy_above_the_free_gas's_eV": 0.03, "gas's_wavenumbers_per_cm": [170, 250], "nearest_contacts_Å": "Ar···O 2.60, Ar···O 2.63, Ar···O 2.77, Ar···Al 3.04, Ar···La 3.06, Ar···La 3.06", "gas's_Bader_charge": -0.04, "from_its_centre_to_the_untouched_film's_nearest_atom_Å": 1.65, "film's_largest_move_Å": "O 2.57", "film's_strain_energy_eV": 1.94, "part_of_that_which_stays_once_the_film_is_relaxed_without_the_gas_eV": 1.12, "film's_bonds_changed": {"broken": {"Al–O": 1, "La–O": 6}, "made": {"Al–O": 1, "La–O": 9}}, "film's_atoms_within_4_Å_of_that_centre": "O -0.38 2.12 -1.47; O -0.75 -2.22 1.20; O 2.19 1.71 -0.03; Al 1.32 2.38 -1.35; La 3.01 -0.59 0.01; La -2.95 -0.65 0.53; Al 0.96 -2.47 1.56; O -2.07 1.73 1.51; O 1.74 -2.60 -0.06; O -2.21 -1.74 -1.68; O 2.19 -1.38 2.23; La -0.43 -3.19 -1.19; Al -0.94 1.55 -3.06; La -0.47 2.69 2.75; O -2.45 0.67 -3.02; Al 2.70 2.42 1.56"}}, "barrier_to_diffusion_eV": {"r²SCAN+rVV10": 1.82, "rev-vdW-DF2": 1.87, "PBE0-D3(BJ)": 1.69, "r²SCAN": 1.79}, "the_step_across_that_top_in_r²SCAN+rVV10": {"gas's_move_Å": 3.3, "film's_largest_move_Å": 0.9, "smallest_ring_found_that_the_gas_passes_through": "AlLa₄O₅", "top_above_the_minima_on_its_two_sides,_at_the_relaxations'_settings_eV": [0.57, 0.55]}}, "cell 5": {"search": "The potential tried 74 windows and relaxed 143 hops among 65 sites, in 65,359 force calls. The path repeats after 11.2 Å. DFT was run at 1 of its 6 tops, and at 4 of rival paths.", "highest_top": {"energy_above_the_free_gas_eV": {"r²SCAN+rVV10": 3.59, "rev-vdW-DF2": 3.43, "PBE0-D3(BJ)": 3.6, "r²SCAN": 3.9}, "r²SCAN+rVV10": {"it_is": "a converged saddle", "zero-point_energy_above_the_free_gas's_eV": 0.03, "gas's_wavenumbers_per_cm": [160, 290], "nearest_contacts_Å": "Ar···O 2.59, Ar···O 2.69, Ar···O 2.72, Ar···Al 2.74, Ar···La 2.80, Ar···O 2.90", "gas's_Bader_charge": -0.05, "from_its_centre_to_the_untouched_film's_nearest_atom_Å": 1.13, "film's_largest_move_Å": "O 2.07", "film's_strain_energy_eV": 2.53, "part_of_that_which_stays_once_the_film_is_relaxed_without_the_gas_eV": 0.8, "film's_bonds_changed": {"broken": {"La–O": 7}, "made": {"Al–O": 4, "La–O": 6}}, "film's_atoms_within_4_Å_of_that_centre": "O 2.15 -0.94 1.09; O -2.22 -0.53 -1.41; O -0.67 2.48 0.89; Al 1.34 -2.36 0.42; La -1.95 1.73 -1.03; O 0.46 -2.59 -1.22; O 0.15 -2.55 1.75; La 3.04 0.73 -0.34; O 0.19 2.20 -2.39; La 1.01 -0.48 3.08; Al -3.14 -1.04 0.08; Al 0.85 2.92 1.68; O -2.18 -2.71 -0.06; O -3.37 0.72 0.55; O 2.00 3.14 0.36; O 1.80 1.89 2.83; Al -0.91 -3.71 -0.79"}}, "barrier_to_diffusion_eV": {"r²SCAN+rVV10": 3.07, "rev-vdW-DF2": 2.77, "PBE0-D3(BJ)": 3.04, "r²SCAN": 3.09}, "the_step_across_that_top_in_r²SCAN+rVV10": {"gas's_move_Å": 4.6, "film's_largest_move_Å": 0.9, "smallest_ring_found_that_the_gas_passes_through": "Al₄La₂O₆", "top_above_the_minima_on_its_two_sides,_at_the_relaxations'_settings_eV": [0.76, 1.72]}}}, "notes_on_the_results": {"doubts": ["In cell 3, r²SCAN+rVV10 confirmed no saddle at 1 of the path's tops, and slid well aside and below the proposal there, so the value may be too low.", "At cell 5's lowest site, the film has settled 0.10 eV below its first form, even with the gas taken out, so that energy counts from the settled film.", "At cell 5's lowest site, the relaxation stopped at its limit, with forces of up to 0.05 eV/Å."]}, "run_times": ["r²SCAN+rVV10 relaxation and vibrations of the free gas, in VASP (1 atoms): 98 s on 16 vCPUs (Intel Xeon).", "single points in r²SCAN+rVV10, then rev-vdW-DF2, then r²SCAN, then PBE0-D3(BJ), in VASP, 17 runs (1 to 106 atoms): 177 to 23,808 s each on 16 vCPUs (AMD EPYC, Intel Xeon).", "r²SCAN+rVV10 relaxation of the film alone, in VASP, 14 runs (105 atoms): 484 to 10,708 s each on 16 vCPUs (AMD EPYC, Intel Xeon).", "the search for sites and paths with the learned potential PET-MAD-S 1.6, 5 runs (106 atoms): 5,624 to 9,761 s each on 16 vCPUs (AMD EPYC, Intel Xeon).", "r²SCAN+rVV10 relaxation of the gas at a site, in VASP, 10 runs (106 atoms): 498 to 1,170 s each on 16 vCPUs (AMD EPYC, Intel Xeon).", "r²SCAN+rVV10 search for the saddle at a top, in VASP, 26 runs (106 atoms): 940 to 7,545 s each on 16 vCPUs (AMD EPYC, Intel Xeon).", "r²SCAN+rVV10 relaxations from both sides of the highest top, in VASP, 5 runs (106 atoms): 3,237 to 5,599 s each on 16 vCPUs (AMD EPYC, Intel Xeon).", "single points in r²SCAN+rVV10, in VASP, 10 runs (105 atoms): 525 to 9,742 s each on 16 vCPUs (AMD EPYC).", "r²SCAN+rVV10 vibrations of the gas in the held film, in VASP, 10 runs (106 atoms): 878 to 1,721 s each on 16 vCPUs (AMD EPYC, Intel Xeon).", "a search for the saddle at a top, in VASP, with no result as it passed its time limit: 28,804 s on 16 vCPUs (AMD EPYC).", "r²SCAN+rVV10 search for the saddle at a top, in VASP (106 atoms): 3,400 s on 32 vCPUs (Intel Xeon)."]}